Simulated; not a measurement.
{"formula": "La2Pd2Zn15", "space_group": "R-3m", "property": "orbital make-up of the electronic states", "method": {"name": "r²SCAN, with Löwdin's projections of the states", "program": "our DFT code", "known_error": "In our tests on 61 crystals, our DFT code and VASP agreed within 0.05 eV on a centre and 1 point on a share nine times in ten, but another choice of orbitals often changes a share by 10 to 60% of itself, and typically moves a centre by 0.1 eV, or by 0.3 for an early metal's d and 0.7 for a metal's p."}, "notes": ["Our DFT code projects the states on free atoms' orbitals, made orthogonal by Löwdin's method, and our own script averages over energy, so counts and shares are approximate.", "A shell's centre is the mean energy of the middle 80% of its filled states, over all its element's atoms, and its marks are the means around their 10% and 90% points. Its count includes its share of the bonds, so a formally empty shell has one too.", "In our tests against measurement (in arXiv:1505.05245 and arXiv:2007.11150), r²SCAN put the d states of Zn and Cd 1.6 to 3.2 eV too high.", "Energies are from the Fermi level, and states are counted down to −12 eV, or −17 for La 5d and Zn 3d. A shell may have gaps between its marks, so its centre is a mean and needn't be a level. Weight in a distant band can pull a mark far out, and the centre too.", "Densities of states are of both spins, and are converged to about 5%, except beside narrow peaks and in dips. Those at the Fermi level are averaged over about 0.1 eV, so beside a steep edge they take in its tail.", "The d shell of La is wide enough to take in part of the neighbours' states, so its weight in the filled states and at the Fermi level can be too high.", "The f shell of La is empty in the free atom, so its count is mixed in from other states, and its weight in the filled states and at the Fermi level depends much on the projection."], "caution": "Some of these results are doubtful; see the notes after them.", "structure": {"cell": {"a": 9.037, "c": 13.166}, "sites": [["La", "6c", 0, 0, 0.339], ["Pd", "6c", 0, 0, 0.1091], ["Zn", "9d", 0.5, 0, 0.5], ["Zn", "18f", 0.282, 0, 0], ["Zn", "18h", 0.1658, 0.8342, 0.4891]], "relaxed_in": "r²SCAN", "starting_structure": "a calculated one from the Alexandria database"}, "values": {"filled_shells": {"La 5d": {"electrons_per_atom": 3.1, "centre_eV": -2.07, "lower_mark_eV": -6.5, "upper_mark_eV": -0.3}, "La 4f": {"electrons_per_atom": 0.2, "centre_eV": -1.68, "lower_mark_eV": -5.7, "upper_mark_eV": -0.2}, "Pd 4d": {"electrons_per_atom": 9.5, "centre_eV": -3.06, "lower_mark_eV": -4.8, "upper_mark_eV": -1.8}, "Zn 3d": {"electrons_per_atom": 10.0, "centre_eV": -7.55, "lower_mark_eV": -8.2, "upper_mark_eV": -7.0}}, "states_at_the_fermi_level_per_eV_per_atom": 0.35, "mean_states_per_eV_per_atom_in_ranges_from_the_fermi_level": {"−1.5 to 0 eV": 0.39, "−0.3 to 0 eV": 0.36, "0 to 0.3 eV": 0.36, "0 to 1.5 eV": 0.27}, "shares_at_the_fermi_level_percent": {"La 5d": 31, "Pd 4d": 6, "La 4f": 3, "Zn 3d": 2, "the rest": 58}, "states_at_the_fermi_level_per_eV_per_atom_of_its_element": {"La 5d": 1.05, "La 4f": 0.097, "Pd 4d": 0.19, "Zn 3d": 0.009}}, "ground_state": {"method": "r²SCAN", "program": "our DFT code", "energy_above_hull_meV_per_atom": 7, "magnetic_order": "none"}, "notes_on_the_results": {"notes": ["Within 1.5 eV of the Fermi level the density of states, per eV and atom and averaged over about 0.1 eV, is highest (0.45) at −0.55 eV. Within 1.5 eV of the Fermi level it is lowest (0.22) at +0.85 eV.", "The rest of the states lies in shells that aren't named, such as most elements' outer s, or in no orbital, as between the atoms. At the Fermi level it is so large that the named shells are a poor description. Most metals' empty p shells aren't projected on, so their neighbours' counts and shares take in part of that weight."]}, "run_times": {"this_property": ["Our DFT code, r²SCAN single point with density of states (19 atoms, 6×6×6 k-mesh, 10×10×10 k-mesh for the density of states): 27 s on 16 vCPUs (AMD EPYC)."]}}